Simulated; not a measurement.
{"formula": "SrNi2(AsO4)2", "space_group": "R-3", "property": "phonon spectrum", "method": {"name": "harmonic phonons by finite displacements in r²SCAN+U", "program": "The DFT code for the forces and phonopy 4.13 for the interpolation, with our own scripts for the force constants and sums", "known_error": "In our tests of r²SCAN on magnetic insulators, mostly with a U, the highest optical frequency at Γ, without any longitudinal shift, was typically 1% from the measured one and at worst 35% (17 crystals), and the entropy, which lacks the spins' part, up to 22% too low (4)."}, "notes": ["The force constants are from frozen waves at 8 distinct wavevectors, on a superlattice that is at least 9 Å across.", "Its magnetic state has less symmetry than its space group, as has any distortion that comes with it, which can split modes, and where it makes two kinds of one named point, the softer is listed.", "The LO–TO splitting is from Born charges and ε∞ found by perturbation theory with PBEsol+U, on the crystal as relaxed in PBEsol+U, with a U of 6.2 eV on Ni, so the longitudinal modes and the highest frequency are less sure than the rest.", "The optical frequencies at Γ are without the shift of the longitudinal modes.", "On a superlattice under 10 Å across the displacements may be off by 5% or more, since it has few of the long waves on which they rest.", "The sums over the modes are given whether or not the crystal survives to each temperature, and leave out anharmonicity, thermal expansion and the spins' part.", "An instability between the calculated wavevectors could be missed, as could a weak one to a uniform strain.", "The Debye temperature is that of a Debye spectrum with the same mean frequency, and can lie far from the usual one, which rests on the sound waves.", "The dispersion's lines are in the reciprocal axes of the conventional cell, and run from Γ up to the wave that doubles the primitive cell. A point with * is interpolated, which is least sure for the lowest branches, and can make a real mode imaginary. At ζ = 0 the longitudinal modes have their shift for that direction. On a superlattice under 10 Å across, a low mode with * can be off by half or more, as one was in our test of HfVGe. The moments make some equivalent directions unlike. Each line is only one of those, and its indices don't say which.", "Wavevectors q are in the reciprocal axes of the conventional cell.", "The remaining notes are on the crystal's structure and ground state.", "In our tests on oxides of divalent Mn or Ni, the gap in r²SCAN with a U was mostly too narrow, by up to 1.8 eV.", "r²SCAN+U can choose the wrong magnetic order, or give one to a crystal that really has none."], "values": {"has_imaginary_modes": false, "highest_frequency_cm-1": 924, "optical_frequencies_at_gamma_cm-1": [66, 66, 95, 151, 151, 155, 155, 181, 195, 196, 202, 266, 266, 270, 275, 276, 375, 378, 378, 378, 378, 400, 443, 447, 451, 451, 452, 452, 752, 752, 763, 764, 768, 808, 880, 911], "highest_longitudinal_frequency_at_gamma_cm-1": 919, "frequencies_at_zone_boundary_cm-1": {"q = (0, 1/2, 1)": [54, 70, 79, 115, 118, 124, 149, 156, 159, 166, 186, 190, 194, 201, 236, 260, 267, 268, 280, 356, 359, 369, 376, 396, 396, 411, 424, 474, 482, 484, 486, 756, 759, 776, 786, 790, 831, 886, 887], "q = (0, 0, 3/2)": [55, 56, 56, 56, 59, 116, 116, 119, 164, 165, 182, 204, 231, 231, 251, 252, 267, 267, 269, 365, 365, 394, 394, 400, 431, 448, 448, 448, 449, 453, 453, 752, 752, 763, 764, 800, 808, 911, 924], "q = (1/2, 0, 1/2)": [56, 66, 74, 91, 106, 118, 162, 168, 170, 182, 184, 187, 207, 213, 228, 231, 259, 273, 280, 348, 359, 376, 380, 392, 400, 414, 425, 473, 476, 486, 488, 756, 759, 779, 785, 789, 833, 882, 889]}, "dispersion_cm-1": {"(ζ, 0, 0)": {"ζ = 0": [0, 0, 0, 66, 95, 97, 151, 155, 155, 168, 181, 195, 196, 202, 266, 270, 275, 276, 279, 375, 378, 378, 378, 383, 401, 443, 447, 451, 451, 452, 502, 752, 763, 764, 768, 808, 826, 880, 911], "ζ = 3/4*": [46, 56, 78, 84, 90, 125, 133, 141, 170, 176, 185, 195, 200, 217, 243, 252, 262, 271, 281, 355, 366, 378, 382, 401, 405, 411, 437, 465, 466, 475, 492, 753, 760, 769, 774, 796, 822, 895, 902], "ζ = 3/2": [54, 70, 79, 115, 118, 124, 149, 156, 159, 166, 186, 190, 194, 201, 236, 260, 267, 268, 280, 356, 359, 369, 376, 396, 396, 411, 424, 474, 482, 484, 486, 756, 759, 776, 786, 790, 831, 886, 887]}, "(ζ, ζ, 0)": {"ζ = 0": [0, 0, 0, 66, 95, 97, 151, 155, 155, 168, 181, 195, 196, 202, 266, 270, 275, 276, 279, 375, 378, 378, 378, 383, 401, 443, 447, 451, 451, 452, 502, 752, 763, 764, 768, 808, 826, 880, 911], "ζ = 1/3*": [63, 71, 73, 92, 125, 137, 140, 149, 157, 167, 177, 182, 214, 229, 234, 245, 248, 272, 288, 340, 355, 380, 384, 387, 399, 414, 423, 466, 470, 493, 495, 755, 757, 784, 788, 810, 811, 883, 886], "ζ = 1/2": [54, 70, 79, 115, 118, 123, 149, 156, 159, 166, 186, 190, 194, 201, 236, 260, 267, 269, 278, 356, 359, 369, 376, 396, 396, 411, 425, 474, 482, 484, 485, 755, 760, 777, 786, 790, 831, 886, 887]}, "(0, 0, ζ)": {"ζ = 0": [0, 0, 0, 66, 66, 139, 151, 151, 155, 155, 181, 195, 196, 202, 266, 266, 270, 275, 276, 378, 378, 378, 378, 401, 429, 447, 447, 451, 451, 452, 452, 752, 752, 763, 764, 800, 808, 911, 919], "ζ = 3/4*": [33, 33, 39, 64, 64, 130, 130, 130, 163, 163, 181, 203, 211, 211, 264, 265, 269, 269, 270, 368, 368, 389, 389, 400, 430, 447, 449, 449, 449, 453, 453, 752, 752, 763, 764, 800, 808, 911, 922], "ζ = 3/2": [55, 56, 56, 56, 59, 116, 116, 119, 164, 165, 182, 204, 231, 231, 251, 252, 267, 267, 269, 365, 365, 394, 394, 400, 431, 448, 448, 448, 449, 453, 453, 752, 752, 763, 764, 800, 808, 911, 924]}}, "density_of_states": {"bin_width_cm-1": 50, "percent_of_modes": [1, 10, 7, 14, 8, 9, 1, 13, 7, 10, 0, 0, 0, 0, 0, 13, 3, 4, 1]}, "mean_frequency_cm-1": 378, "mean_frequency_by_element_cm-1": {"Sr": 80, "Ni": 232, "As": 331, "O": 463}, "debye_temperature_of_the_mean_frequency_K": 724, "widest_gap_cm-1": 245, "branch_groups": [{"branches": 19, "range_cm-1": [0, 289], "kinetic_energy_percent": {"O": 37, "Ni": 27, "As": 20, "Sr": 16}}, {"branches": 12, "range_cm-1": [340, 505], "kinetic_energy_percent": {"O": 84}}, {"branches": 6, "range_cm-1": [750, 834], "kinetic_energy_percent": {"O": 87, "As": 13}}, {"branches": 2, "range_cm-1": [880, 924], "kinetic_energy_percent": {"O": 82, "As": 18}}], "zero_point_energy_meV_per_atom": 70.2, "vibrational_free_energy_meV_per_atom": {"50 K": 70, "100 K": 68, "200 K": 58, "298 K": 41, "600 K": -48, "1000 K": -220}, "vibrational_entropy_J_per_K_mol_atoms": {"50 K": 1.7, "100 K": 5.6, "200 K": 13.6, "298 K": 20.3, "600 K": 35.0, "1000 K": 47.0}, "isochoric_heat_capacity_J_per_K_mol_atoms": {"50 K": 3.4, "100 K": 8.3, "200 K": 14.9, "298 K": 18.6, "600 K": 22.8, "1000 K": 24.1}, "isochoric_specific_heat_at_298_K_J_per_g_K": 0.5, "mean_on_site_force_constant_N_per_m": {"Sr": 45, "Ni": 218, "As": 774, "O": 258}, "rms_displacement_along_one_axis_at_298_K_Å": {"Sr": 0.133, "Ni": 0.074, "As": 0.069, "O": 0.094}, "rms_displacement_along_one_axis_at_0_K_Å": {"Sr": 0.052, "Ni": 0.039, "As": 0.035, "O": 0.058}, "rms_displacement_by_axis_at_298_K_Å": {"Sr": {"c": 0.121, "perpendicular to c": 0.138}, "Ni": {"c": 0.087, "perpendicular to c": 0.066}, "As": {"c": 0.076, "perpendicular to c": 0.066}, "O": {"c": 0.1, "perpendicular to c": 0.091}}}, "structure": {"cell": {"a": 4.939, "c": 22.306}, "sites": [["Sr", "3a", 0, 0, 0], ["Ni", "6c", 0, 0, 0.17], ["As", "6c", 0, 0, 0.4216], ["O", "6c", 0, 0, 0.3474], ["O", "18f", 0.0113, 0.3308, 0.1123]], "relaxed_in": "r²SCAN+U (U = 2.4 eV on Ni)", "starting_structure": "a calculated one from the Open Quantum Materials Database"}, "ground_state": {"method": "r²SCAN+U", "program": "dft", "energy_above_hull_meV_per_atom": 5, "magnetic_order": "antiferromagnetic"}, "notes_on_the_results": {"notes": ["The zone's boundary is listed only where a wave doubles the cell. The softest mode there has 95% of its kinetic energy on Sr, and moves the atoms mostly perpendicular to c. Sr moves furthest.", "The forces are those of its calculated antiferromagnetic order at 0 K."]}, "run_times": {"this_property": ["r²SCAN+U single point, 190 runs (spin-polarised): from 17 s (26 atoms, 48 k-points) to 81 s (52 atoms, 24 k-points) on 16 vCPUs, summing to 1.7 h.", "PBEsol+U single point (26 atoms, 36 k-points, spin-polarised): 9 s on 16 vCPUs (AMD EPYC).", "PBEsol+U single point (26 atoms, 128 k-points, spin-polarised): 4 s on one H100 GPU.", "PBEsol+U relaxation (26 atoms, 36 k-points, spin-polarised, 6 steps): 32 s on 4 vCPUs (Intel Xeon 6975P-C).", "PBEsol+U single point with band energies (26 atoms, 128 k-points, bands at 154 k-points, spin-polarised): 2.2 min on 4 vCPUs (Intel Xeon 6975P-C).", "PBEsol+U single point with band energies (26 atoms, 128 k-points, bands at 7 k-points, spin-polarised): 4 s on one H100 GPU.", "PBEsol+U DFPT permittivity and Born charges with their ground state (26 atoms, 36 k-points, further k-points of its own for the field's response, spin-polarised): 86 s on 16 vCPUs (AMD EPYC).", "phonopy, phonon spectrum and thermal properties from given force constants (13 atoms): 8 s on 4 vCPUs (AMD EPYC).", "phonopy, phonon density of states from given force constants (13 atoms): 5 s on 4 vCPUs (AMD EPYC).", "phonopy, phonon dispersion from given force constants (13 atoms): 1 s on 4 vCPUs (AMD EPYC).", "Together these used 28 vCPU-hours and 7 s of an H100."]}}